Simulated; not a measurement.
{"formula": "BaB6", "space_group": "Pm-3m", "property": "relaxed structure and ground state", "method": {"name": "BEEF-vdW", "program": "VASP 6.6.1", "in_general": "The crystal is relaxed with density functional theory in VASP, a plane-wave PAW code, using BEEF-vdW, a nonlocal van der Waals functional that was trained on molecules, solids and surfaces, with spin. DFT starts from a learned potential's guess (PET-MAD or PET-OMat) where that lies near the starting structure, and from the starting structure too where the guess goes far. A few collinear magnetic orders are tried wherever a moment survives, and the relaxation keeps the starting symmetry unless such an order lowers it. All this is at 0 K, for perfectly ordered crystals, without zero-point energy, spin–orbit coupling or a Hubbard U. VASP gives the energies, forces and stresses, and our own optimiser moves the atoms and the cell, with the stress corrected for the finite cutoff."}, "structure": {"cell": {"a": 4.273}, "sites": [["Ba", "1a", 0, 0, 0], ["B", "6f", 0.205, 0.5, 0.5]], "relaxed_in": "BEEF-vdW", "starting_structure": "a measured one from the Crystallography Open Database", "before_relaxation": {"space_group": "Pm-3m", "cell": {"a": 4.268}, "sites": [["Ba", "1a", 0, 0, 0], ["B", "6f", 0.207, 0.5, 0.5]]}}, "values": {"volume_Å3_per_atom": 11.15, "density_g_per_cm3": 4.3, "formation_energy_eV_per_atom": -0.446, "band_gap_eV": 0.0, "magnetic_order": "none"}, "measured": ["Measured at an unlisted temperature: a = 4.268 Å (Comptes Rendus Hebdomadaires des Seances de l'Academie des Sciences 234, 2621, 1952; COD 1009052). The relaxed volume is 0.3% larger. In the measured cell, the relaxed fractional coordinates put every atom within 0.01 Å of its measured place."], "notes_on_the_results": {"notes": ["Relaxed BaB₆: space group Pm-3m, 7 atoms in the primitive cell, 11.15 Å³ per atom, 4.30 g/cm³", "Neighbours: Ba has 24 B at 3.15 Å. B has 5 B (1 at 1.75 and 4 at 1.78 Å) and 4 Ba at 3.15 Å.", "Formation energy: −0.446 eV per atom, from bcc Ba (space group Im-3m) and α-rhombohedral B (space group R-3m).", "Magnetism: no moments survive from a start with parallel spins.", "Band gap (BEEF-vdW): none, or under 0.05 eV, as the valence and conduction bands touch or nearly do. The density of states at the Fermi level, averaged over about 0.1 eV, is under 0.02 per eV per atom."]}, "run_times": {"this_calculation": ["VASP, BEEF-vdW single point, 3 runs (7 atoms): from 16 s (54 k-points, spin-polarised, light settings) to 27 s (9×9×9 k-mesh) on 16 vCPUs, summing to 61 s.", "The learned potential PET-OMat, finite-difference Hessian to precondition DFT's relaxation (7 atoms): 10 s on 4 vCPUs (AMD EPYC).", "VASP, BEEF-vdW relaxation (7 atoms, 108 k-points, 4 steps): 46 s on 16 vCPUs (AMD EPYC).", "VASP, BEEF-vdW single point with band energies (7 atoms, 9×9×9 k-mesh, bands at 281 k-points): 61 s on 16 vCPUs (AMD EPYC).", "Together these used 45 vCPU-minutes."]}}